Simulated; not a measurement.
{"formula": "K3Sc2MoO6", "space_group": "C2/m", "property": "refractive index and optical absorption", "method": {"name": "r²SCAN+U by independent particles, moved to HSE06's gap, without excitons, local fields, phonons or spin–orbit coupling", "program": "dft", "known_error": "We have no test on magnets, and in our tests on 54 other crystals with direct gaps over 1.2 eV, it missed the refractive index measured below the gap by 3% on average."}, "notes": ["In a magnet one shift for all transitions is crude, and those within an ion's own shell, which colour many such crystals, are missing.", "The onsets share the error of HSE06's gap. In our one test on a magnet of a 4d or 5d metal HSE06's gap was about 2 eV wider than the measured one, and in 44 magnetic insulators of 3d metals it missed by 0.7 eV on average.", "The remaining notes are on the crystal's structure and ground state.", "The gap in r²SCAN+U may be too narrow, but a U on Mo or W can also open a gap in a crystal that is really a metal.", "r²SCAN+U can choose the wrong magnetic order, or give one to a crystal that really has none."], "caution": "Some of these results are doubtful; see the notes after them.", "values": {"refractive_index_at_long_wavelengths": 1.99, "electronic_permittivity": 3.95, "refractive_index_at_589_nm": 2.04, "refractive_index_at_589_nm_by_polarisation": {"perpendicular to the ab plane": 1.96, "along a": 2.08, "along b": 2.08}, "birefringence_at_long_wavelengths": 0.102, "birefringence_at_589_nm": 0.118, "abbe_number": 23, "onset_of_direct_absorption_at_1_per_μm_eV": 3.23, "onset_above_band_gap_eV": 0.3, "onset_of_direct_absorption_at_10_per_μm_eV": 3.99, "direct_absorption_at_589_nm_per_μm": 0, "efficiency_of_an_ideal_solar_cell_0.5_μm_thick_by_direct_absorption_percent": 2.0}, "structure": {"cell": {"a": 5.585, "b": 9.671, "c": 6.351, "beta": 107.03}, "sites": [["K", "2a", 0, 0, 0], ["K", "4g", 0, 0.3353, 0], ["Sc", "4h", 0, 0.1668, 0.5], ["Mo", "2d", 0, 0.5, 0.5], ["O", "4i", 0.2215, 0, 0.6792], ["O", "8j", 0.229, 0.3309, 0.6796]], "relaxed_in": "r²SCAN+U (U = 2.7 eV on Mo)", "starting_structure": "a calculated one from the Alexandria database"}, "ground_state": {"method": "r²SCAN+U", "program": "dft", "energy_above_hull_meV_per_atom": 2, "magnetic_order": "antiferromagnetic"}, "notes_on_the_results": {"notes": ["The least direct gap is 2.93 eV, as in HSE06. That is also its band gap.", "The transition across r²SCAN+U's least direct gap is forbidden or nearly so: its Kane energy 2|p|²/m is under 0.01 eV. The first transition at that point whose mean Kane energy is 1 eV or more lies 2.30 eV higher.", "Some polarisation reaches 1 per μm at 3.19 eV, and at 3.42 eV all of them do, a spread of 0.23 eV. The first polarisation lies perpendicular to the ab plane and the last along b, 90° apart.", "Up to 10 eV, the mean ε₂, smoothed by 0.1 eV, has peaks of 1.2 at 4.1 eV and 7.3 at 8.9 eV.", "Sunlight (AM1.5G) offers 2.3 mA/cm² above the band gap of 2.93 eV, of which a film 500 nm thick on a mirror, with no reflection at its front, absorbs 0.8. With only the radiative loss of a perfect absorber with that gap, a film's efficiency would be 2.0%.", "HSE06 can hold up moments and open a false gap in a compound of a 4d or 5d metal that is really a metal, as many ruthenates and molybdates are.", "The remaining notes are on the crystal's structure and ground state.", "The lowest calculated mixture of competing phases rests on the fitted energy of Mo, with which that metal's compounds are usually off by 0.1 eV for each of its atoms, and seldom by over 0.3. Alloys and other metal-rich compounds of Mo are left out in r²SCAN+U, and one of them might lower the mixture."]}, "run_times": {"this_property": ["HSE06 single point with band energies (24 atoms, 30 k-points, bands at 4 k-points, spin-polarised): 79 s on 16 vCPUs (Intel Xeon).", "PBEsol+U single point (24 atoms, 9 k-points, spin-polarised): 17 s on 4 vCPUs (Intel Xeon).", "HSE06 single point (24 atoms, 30 k-points, spin-polarised): 24 s on 16 vCPUs (AMD EPYC).", "r²SCAN+U single point with independent-particle optics (24 atoms, 147 k-points, 200 bands, k·p interpolation between the k-points, spin-polarised): 2.8 min on 16 vCPUs (Intel Xeon).", "r²SCAN+U single point with independent-particle optics (24 atoms, 147 k-points, 1 k-point for the optics, 68 empty bands, spin-polarised): 29 s on 16 vCPUs (Intel Xeon).", "Together these used 81 vCPU-minutes."]}}